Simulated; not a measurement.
{"formula": "SnGeSe2", "space_group": "Pmn2_1", "property": "band gap under pressure", "method": {"name": "r²SCAN+rVV10, from cells of slightly less and more volume with the shape and atoms relaxed, at 0 K", "program": "dft", "known_error": "In our tests of r²SCAN on nine mostly stiff crystals without moments, the gap's dE/d ln V was on average 1.0 eV from the measured one and its dE/dP 7 meV per GPa, though a soft crystal's error per GPa can be many times that."}, "notes": ["Its molecules, chains or layers are only weakly bound to one another, so the modulus, and any slope per GPa, is rough.", "The slopes leave out spin–orbit coupling, which can change them."], "caution": "Some of these results are doubtful; see the notes after them.", "structure": {"cell": {"a": 3.957, "b": 11.177, "c": 4.582}, "sites": [["Sn", "2a", 0, 0.1385, 0], ["Ge", "2a", 0, 0.6231, 0.2657], ["Se", "2a", 0, 0.4015, 0.4047], ["Se", "2a", 0, 0.8943, 0.9075]], "relaxed_in": "r²SCAN+rVV10", "starting_structure": "a calculated one from the Open Quantum Materials Database"}, "values": {"gap_slope_with_pressure_meV_per_GPa": null, "gap_slope_with_log_volume_eV": null, "least_direct_gap_slope_with_log_volume_eV": 2.08, "hydrostatic_bulk_modulus_GPa": 27.7}, "ground_state": {"method": "r²SCAN+rVV10", "program": "dft", "energy_above_hull_meV_per_atom": 23, "band_gap_eV": 0.77, "band_gap_with_spin_orbit_eV": 0.72, "magnetic_order": "none"}, "notes_on_the_results": {"notes": ["With 2% less and more volume (steps of 0.02 in ln V), and the shape and atoms relaxed, the pressure changes by +0.60 and −0.51 GPa, which is a bulk modulus of 27.7 GPa. Each 1% of volume changes a by 0.06%, b by 0.36% and c by 0.58%.", "The r²SCAN+rVV10 gap changes by −51 meV when squeezed and by +60 meV when stretched. Those make no single slope. The squeezed side alone gives a dE/d ln V of 2.55 eV and the stretched side 2.98, and neither counts as a result.", "The least direct gap changes by −42 meV when squeezed and by +41 meV when stretched, so its dE/d ln V is 2.08 eV and its dE/dP is −75.1 meV per GPa.", "The remaining notes are on the crystal's structure and ground state.", "At its size, the gap in r²SCAN+rVV10 is typically 20 to 40% too narrow, by our tests, and can be under half the real one."]}, "run_times": {"this_property": ["r²SCAN+rVV10 relaxation in a fixed cell, 8 runs (8 atoms, 192 k-points): from 7 s (2 steps) to 30 s (5 steps) on 16 vCPUs, summing to 2.2 min.", "r²SCAN+rVV10 single point with band energies, 3 runs (8 atoms, bands at 53 k-points): from 29 s (48 k-points) to 36 s (120 k-points) on 4 vCPUs (Intel Xeon), summing to 1.7 min.", "Together these used 42 vCPU-minutes."]}}